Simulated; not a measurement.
{"title": "A matched pair for the selective deposition of HfO₂: HfCpCl₃, with no inhibitor, on Si₃N₄ and on SiO₂", "precursor": "HfCpCl₃ [trichloro(cyclopentadienyl)hafnium]", "series": ["Selective deposition: HfCpCl₃ [trichloro(cyclopentadienyl)hafnium], with no inhibitor, on two surfaces. The first is each member in turn, and the second is amorphous SiO₂ with 4.1 OH per nm²", "Selective deposition: each precursor, with no inhibitor, on two surfaces. The first is amorphous Si₃N₄ with 4.3 NH₂ and 4.3 NH per nm², and the second is amorphous SiO₂ with 4.1 OH per nm²"], "method": "Plane-wave PAW DFT, on periodic slabs. Learned potentials quenched any glass and proposed the poses and paths, and r²SCAN+rVV10 refined the lowest, so it gives the structures, bond lengths and charges. The other functionals' energies are single points on those structures, with hybrids only where the slab has a gap. A lower pose or path may exist, and only a few sorts of first reaction were searched.", "known_errors": "Such calculations failed our test of whether they predict a measured selectivity. A kinetic rule, which we fixed beforehand, turned their energies into a call of growth on one surface, on the other, or with no selectivity. It was right for 22 of 50 published cases (44%), where always saying “no selectivity” is right for 25. Of the 25 selective cases it got 6 and had 3 backwards, and it called 9 of the other 25 selective. Where all the functionals agreed it was right for 19 of 38. On 24 further cases it got 11, as does that same guess. This tests the slabs, the energies and that rule together, and says nothing of any one energy's accuracy. The simpler comparisons of rates that are given here weren't tested themselves, and neither they nor the methods' agreement should be read as a forecast of whether or where a film grows. Each surface is one small, ideal patch, which is taken to stay as it is. A rate is that of the most reactive site that was found, however scarce, so a face with few such sites can seem as reactive as one with many. Steps, grain boundaries, dirt, later reactions, the precursor's decomposition in the gas and the growth of nuclei are left out, so a ratio of first steps' rates isn't a film's selectivity. This method's transition states missed our check against measurements: r²SCAN+rVV10 put 18 of 19, mostly of small molecules on silicon and metals, lower against the gas than experiments do, and was off by 0.38 eV on average (76% of their mean size, or 3.7 decades in a rate at 250 °C), and rev-vdW-DF2 by 0.30 eV (59%). A second check judged r²SCAN+rVV10's mean errors by pass marks that we fixed beforehand. Its measurements are mostly of small molecules, and its desorptions mostly of weakly bound ones, near 200 K. The 55 free-energy barriers to desorption from metals were 22% off, mostly too high, which passes, but is no better than guessing one value for all (rev-vdW-DF2 was 30% off, mostly too low, and misses). Without Au and Ag r²SCAN+rVV10's error is 32%, which would miss. The 31 on bare oxides and graphite were 18% off, which passes (rev-vdW-DF2 was 29% off, and misses). The 20 prefactors of desorption were 1.5 decades off, mostly too high, which only just passes, but is no better than guessing one value for all. The 16 free-energy barriers to a first reaction on metals were 26% off, mostly too low, which misses (rev-vdW-DF2 was 26% off, mostly too low, and misses). The 14 free-energy barriers to a layer's decomposition on metals were 51% off, mostly too high, which misses, and is no better than guessing one value for all (rev-vdW-DF2 was 50% off, and misses). The worst was four times too high, in a perfect layer that left its fragments no free site, and 3 more layers gave no value. The 10 chances that a precursor reacts at a collision were 4.2 decades off, too high in 8, which misses, and is no better than guessing one value for all (rev-vdW-DF2 was 4.0 decades off, too high in 8, and misses). About half of those references are our estimates from the dose that saturates a face, whereas the calculation is for its best site. The 12 chances that H₂ or CH₄ reacts at a collision with a metal were 1.6 decades off, too high in 12, which passes (rev-vdW-DF2 was 1.0 decades off, too high in 10, and passes). The 43 full layers' densities were 27% off, which misses. On metals the outcome was right for 42 of 43 molecules that react on heating, and 18 of 27 that leave whole, which misses. Another 5 of its slowest cases hadn't ended. No rate was checked for a precursor of Mo, Ru or Hf, on a native oxide, or for any precursor on a layer. The Si₃N₄ slab isn't in its lowest form. The values here count from the slab as it was prepared, unless they say otherwise. The SiO₂ slab isn't in its lowest form. The values here count from the slab as it was prepared, unless they say otherwise.", "definitions": "Energies are electronic ones, in eV, with no zero-point term. A binding energy, a top and a reaction energy count from the surface and the molecule apart, and are negative where they lie lower. A reaction's top is its highest saddle, or what stands in for one, and its products may lie higher still. Its barrier is that top above the whole molecule's bound state, as it's given. No barrier was searched between that state and the gas or a path's start, so the desorption barrier is taken as the binding's size. A reaction's values are those of the site where its path was followed, and its product may lie lower at another. A table of the fastest reaction's rates takes each method's own fastest at each temperature. A star marks what is bound to the surface, and ·H a molecule or ligand that has taken up a hydrogen.", "rates": {"about": "Rates are by transition-state theory, from each named method's energies on r²SCAN+rVV10's structures, with a value for each temperature. The spread is the range of the methods' logarithms. rev-vdW-DF2 and optB88-vdW are close kin, so their agreement shows little. Gases are ideal, with their translation, rigid rotation, symmetry number and spin. Calculated vibrations are r²SCAN+rVV10's harmonic ones, of the whole molecule and of the surface's light atoms that it engages. A small imaginary one counts as real, and any under 50 cm⁻¹ is raised to that. Estimated vibrations come from a rule of ours, which turns a gas's rigid motions into soft vibrations and is fitted to calculated ones, so their prefactors are only typical ones. On 919 calculated states, most of them outside that fit, it misses the free energy's thermal part by 12% on average (about 13-fold in a rate at 280 °C), and by far more with bulky ligands, so it's shifted to match a like calculated state where there is one. Every site is taken to cover 0.2 nm², to match the calculated one, to ignore its neighbours and to trap each molecule that strikes it while it's empty. Desorption follows from that by detailed balance. “At once” marks a constant over kT/h, about 10¹³ s⁻¹, where this theory fails and no spread is given. A reaction's rate is how fast an unreacted site is converted for good, if that were its only reaction. A product can fall back until its by-product leaves, or until a further step uses it up, which is assumed to take a second. Only the time that a site spends unreacted is counted, so a rate can exceed that step's. The rate includes the wait for a molecule, so it can't exceed the collisions, and methods that all reach that limit may still differ on the barrier. Tunnelling, other conformers and a weakly bound molecule's free gliding are left out, so the spread isn't the whole error. These are single steps on an ideal face, and not rates of growth.", "celsius": [150, 250, 350], "pressures_Pa": {"precursor": 10}}, "surfaces": {"Si₃N₄": {"is": "amorphous Si₃N₄ with 4.3 NH₂ and 4.3 NH per nm²", "note": "This is one patch of 1.2 nm² of one glass, whose sites differ from each other and from other patches'. Its top has tetrahedra that share an edge, which may be unusually reactive.", "slab's_band_edges_from_the_vacuum_eV": {"r²SCAN+rVV10": {"highest_filled": -4.53, "lowest_empty": -0.76}, "HSE06-D3(BJ)": {"highest_filled": -5.15, "lowest_empty": -0.75}}}, "SiO₂": {"is": "amorphous SiO₂ with 4.1 OH per nm²", "note": "This is one patch of 1.5 nm² of one glass, whose sites differ from each other and from other patches'. It has strained small rings, and hollows about 5 Å deep.", "slab's_band_edges_from_the_vacuum_eV": {"r²SCAN+rVV10": {"highest_filled": -8.15, "lowest_empty": -1.93}, "HSE06-D3(BJ)": {"highest_filled": -9.09, "lowest_empty": -1.75}}}}, "precursor_on_the_clean_surfaces": {"Si₃N₄": {"cell": "1.16 nm², 105 atoms before the gas, 1×1 k-points and 510 eV", "whole_molecule": {"held_by": "2 bonds between its Hf and the face's N and 4 hydrogen bonds between its Cl and the face's H", "shortest_distances_Å": {"its Hf to the face's N": 2.36, "its Cl to the face's H": 2.18}, "its_most_stretched_bond": "Hf–Cl, by 10%", "bader_charge_of_the_bound_molecule_e": -0.14, "binding_energy_eV": {"r²SCAN+rVV10": -1.48, "rev-vdW-DF2": -1.28, "optB88-vdW": -1.49, "HSE06-D3(BJ)": -1.71, "ωB97M-V": -1.64, "spread": "0.43 eV (29%)"}, "vibrations": "calculated", "desorption": {"log10_prefactor_per_second_at_250_C": 19.7, "log10_rate_constant_per_second": {"r²SCAN+rVV10": [3.7, 6.7, 8.8], "rev-vdW-DF2": [6.0, 8.6, 10.4], "optB88-vdW": [3.6, 6.7, 8.8], "HSE06-D3(BJ)": [1.0, 4.6, 7.0], "ωB97M-V": [1.7, 5.2, 7.5], "spread": [5.0, 4.0, 3.4]}}}, "fastest_reaction_by_r²SCAN+rVV10_at_250_C": {"equation": "N–H* + HfCpCl₃ → N–Hf(C₅H₅)Cl₂* + HCl", "sort": "exchange of its Cl with the face's N–H", "lengths_at_its_top_Å": {"N–H, parting": 1.41, "Hf–Cl, parting": 4.54, "Hf–N, forming": 2.16}, "barrier_eV": {"r²SCAN+rVV10": 0.83, "rev-vdW-DF2": 0.78, "optB88-vdW": 0.83, "HSE06-D3(BJ)": 0.83, "ωB97M-V": 0.93, "spread": "0.15 eV (18%)"}, "top_eV": {"r²SCAN+rVV10": -0.65, "rev-vdW-DF2": -0.5, "optB88-vdW": -0.66, "HSE06-D3(BJ)": -0.87, "ωB97M-V": -0.72, "spread": "0.37 eV (57%)"}, "reaction_energy_with_the_by_product_in_the_gas_eV": {"r²SCAN+rVV10": -0.22, "rev-vdW-DF2": -0.13, "optB88-vdW": -0.29, "HSE06-D3(BJ)": -0.48, "ωB97M-V": -0.42, "spread": "0.35 eV (159%)"}, "desorption_barrier_of_the_by_product_eV": {"r²SCAN+rVV10": 0.69, "rev-vdW-DF2": 0.6, "optB88-vdW": 0.63, "HSE06-D3(BJ)": 0.7, "ωB97M-V": 0.63, "spread": "0.10 eV (14%)"}, "vibrations": "calculated", "log10_prefactor_per_second_at_250_C": 12.1, "notes_on_the_results": {"doubts": ["At its path's end the HCl has given its proton to another atom, so its desorption energy includes its forming again."]}}, "log10_rate_of_the_fastest_reaction_per_site_per_second": {"r²SCAN+rVV10": [2.8, 2.4, 1.5], "rev-vdW-DF2": [2.1, 1.1, 0.3], "optB88-vdW": [3.2, 2.6, 1.6], "HSE06-D3(BJ)": [3.1, 4.0, 3.3], "ωB97M-V": [2.4, 3.1, 2.1], "spread": [1.1, 2.9, 3.0]}, "other_reactions": [{"equation": "N–H* + HfCpCl₃ → N–HfCl₃* + CpH", "r²SCAN+rVV10": {"top_eV": 0.29, "reaction_energy_with_the_by_product_in_the_gas_eV": -0.25, "the_same_with_the_product_settled_to_a_lower_form_which_the_rates_do_not_use_eV": -0.7}}]}, "SiO₂": {"cell": "1.45 nm², 101 atoms before the gas, 1×1 k-points and 540 eV", "whole_molecule": {"held_by": "2 bonds between its Hf and the face's O and 3 hydrogen bonds between its Cl and the face's H", "shortest_distances_Å": {"its Hf to the face's O": 2.35, "its Cl to the face's H": 2.23}, "its_most_stretched_bond": "Hf–Cl, by 6%", "bader_charge_of_the_bound_molecule_e": -0.01, "binding_energy_eV": {"r²SCAN+rVV10": -1.14, "rev-vdW-DF2": -0.85, "optB88-vdW": -1.12, "HSE06-D3(BJ)": -1.18, "ωB97M-V": -1.29, "spread": "0.44 eV (39%)"}, "vibrations": "calculated", "desorption": {"log10_prefactor_per_second_at_250_C": 19.0, "log10_rate_constant_per_second": {"r²SCAN+rVV10": [6.9, 9.2, 10.8], "rev-vdW-DF2": [10.3, 12.0, "at once"], "optB88-vdW": [7.1, 9.4, 10.9], "HSE06-D3(BJ)": [6.4, 8.8, 10.5], "ωB97M-V": [5.1, 7.8, 9.6], "spread": [5.2, 4.2, null]}}}, "fastest_reaction_by_r²SCAN+rVV10_at_250_C": {"equation": "O–H* + HfCpCl₃ → O–Hf(C₅H₅)Cl₂* + HCl", "doubts": ["Some of these results are doubtful; see the notes after them."], "sort": "exchange of its Cl with the face's O–H", "lengths_at_its_top_Å": {"O–H, parting": 1.41, "H–Cl, forming": 1.41, "Hf–O, forming": 2.04}, "barrier_eV": {"r²SCAN+rVV10": 0.72, "rev-vdW-DF2": 0.53, "optB88-vdW": 0.58, "HSE06-D3(BJ)": 0.67, "ωB97M-V": 0.94, "spread": "0.41 eV (57%)"}, "top_eV": {"r²SCAN+rVV10": -0.41, "rev-vdW-DF2": -0.32, "optB88-vdW": -0.54, "HSE06-D3(BJ)": -0.5, "ωB97M-V": -0.35, "spread": "0.22 eV (54%)"}, "reaction_energy_with_the_by_product_in_the_gas_eV": {"r²SCAN+rVV10": -0.43, "rev-vdW-DF2": -0.41, "optB88-vdW": -0.58, "HSE06-D3(BJ)": -0.58, "ωB97M-V": -0.48, "spread": "0.17 eV (40%)"}, "desorption_barrier_of_the_by_product_eV": {"r²SCAN+rVV10": 0.35, "rev-vdW-DF2": 0.31, "optB88-vdW": 0.39, "HSE06-D3(BJ)": 0.37, "ωB97M-V": 0.34, "spread": "0.08 eV (23%)"}, "vibrations": "calculated", "log10_prefactor_per_second_at_250_C": 12.6, "notes_on_the_results": {"doubts": ["Another proposed path, which might be lower, came to nothing in DFT.", "A path with a saddle 0.38 eV lower was passed over, for its poorer product or its other stages."]}}, "log10_rate_of_the_fastest_reaction_per_site_per_second": {"r²SCAN+rVV10": [2.9, 1.9, 1.2], "rev-vdW-DF2": [1.9, 1.0, 0.5], "optB88-vdW": [4.0, 3.1, 2.3], "HSE06-D3(BJ)": [3.8, 2.7, 1.9], "ωB97M-V": [2.1, 1.3, 0.7], "spread": [2.1, 2.1, 1.8]}, "other_reactions": [{"equation": "O–H* + HfCpCl₃ → O–HfCl₃* + CpH", "r²SCAN+rVV10": {"top_eV": -0.02, "reaction_energy_with_the_by_product_in_the_gas_eV": -0.46}, "notes_on_the_results": {"doubts": ["A neighbouring proton served, and at the path's end its group hasn't got the reacting group's own in return."]}}]}}, "comparison": {"about": "These are calculated steps on ideal slabs, and no forecast of whether or where a film grows, even where the methods agree. A rule that we built on such steps called 22 of 50 published cases of selective deposition rightly (44%), where always saying “no selectivity” gets 25. What follows comes from the same states as the rates above. The precursor's uptake is how often an empty site gains it for at least a second. Where the bound molecule stays that long, every collision is assumed to count, less any that a calculated saddle before that state turns back. Otherwise it's the collisions times the chance of its likeliest reaction that leaves its central atom there. It has a range where a product can fall back or carry that atom off, or where the whole molecule, if it ignored its neighbours, would fill most sites but leaves within a second, as the further step that uses that state up takes a second or no time. Where r²SCAN+rVV10 has a by-product leave within that second, its calculated exit is the further step, and gives no range.", "log10_of_the_precursor's_uptake_on_Si₃N₄_over_that_on_SiO₂": {"r²SCAN+rVV10": [0.4, 0.5, 0.3], "rev-vdW-DF2": [0.2, 0.0, -0.2], "optB88-vdW": [-0.2, -0.5, -0.6], "HSE06-D3(BJ)": [0.4, 1.2, 1.4], "ωB97M-V": [1.9, 1.9, 1.4], "spread": [2.1, 2.4, 2.0]}, "at_250_C": "By r²SCAN+rVV10, on Si₃N₄ the precursor is taken up by reacting (N–H* + HfCpCl₃ → N–Hf(C₅H₅)Cl₂* + HCl), at about 10^2 s⁻¹. On SiO₂ the precursor is taken up by reacting (O–H* + HfCpCl₃ → O–Hf(C₅H₅)Cl₂* + HCl), at about 10^2 s⁻¹. On SiO₂ that reaction may have an easier way than the one that is given, so the rate may be too low. Its calculated uptake is within tenfold on the two by r²SCAN+rVV10, rev-vdW-DF2 and optB88-vdW, but at least tenfold faster on Si₃N₄ by HSE06-D3(BJ) and ωB97M-V. It's over 1 s⁻¹ on both by all 5 methods."}, "run_times": {"about": "Measured hours of all the calculations that this pair draws on, most of which other records share. A card is a GPU.", "programs": ["dft", "dft", "PET-MAD-S 1.6.0", "simple-dftd3 1.7"], "r²SCAN+rVV10": {"core_hours": 222.59, "card_hours": 0.05}, "rev-vdW-DF2": {"core_hours": 9.34}, "optB88-vdW": {"core_hours": 6.44}, "HSE06-D3(BJ)": {"core_hours": 19.73, "card_hours": 0.02}, "ωB97M-V": {"core_hours": 72.77, "card_hours": 0.03}, "searches, and other runs": {"core_hours": 145.91, "card_hours": 0.13}}}